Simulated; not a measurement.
{"formula": "Rh8AuB5", "space_group": "C2/m", "property": "orbital make-up of the electronic states", "method": {"name": "r²SCAN, with Löwdin's projections of the states", "program": "our DFT code", "known_error": "In our tests on 61 crystals, our DFT code and VASP agreed within 0.05 eV on a centre and 1 point on a share nine times in ten, but another choice of orbitals often changes a share by 10 to 60% of itself, and typically moves a centre by 0.1 eV, or by 0.3 for an early metal's d and 0.7 for a metal's p."}, "notes": ["Our DFT code projects the states on free atoms' orbitals, made orthogonal by Löwdin's method, and our own script averages over energy, so counts and shares are approximate.", "A shell's centre is the mean energy of the middle 80% of its filled states, over all its element's atoms, and its marks are the means around their 10% and 90% points. Its count includes its share of the bonds, so a formally empty shell has one too.", "Energies are from the Fermi level, and states are counted down to −12 eV, or −17 for B 2p. A shell may have gaps between its marks, so its centre is a mean and needn't be a level. Weight in a distant band can pull a mark far out, and the centre too.", "Densities of states are of both spins, and are converged to about 5%, except beside narrow peaks and in dips. Those at the Fermi level are averaged over about 0.1 eV, so beside a steep edge they take in its tail.", "The rest of the states lies in shells that aren't named, such as most elements' outer s, or in no orbital, as between the atoms. Most metals' empty p shells aren't projected on, so their neighbours' counts and shares take in part of that weight.", "These states are calculated without spin–orbit coupling, which would split Au 5d."], "structure": {"cell": {"a": 14.345, "b": 3.142, "c": 7.521, "beta": 101.93}, "sites": [["Rh", "4i", 0.0624, 0, 0.6693], ["Rh", "4i", 0.2685, 0, 0.3393], ["Rh", "4i", 0.3339, 0, 0.0052], ["Rh", "4i", 0.4015, 0, 0.6846], ["Au", "2a", 0, 0, 0], ["B", "2d", 0, 0.5, 0.5], ["B", "4i", 0.154, 0, 0.4767], ["B", "4i", 0.1999, 0, 0.8364]], "relaxed_in": "r²SCAN", "starting_structure": "a calculated one from the Alexandria database"}, "values": {"filled_shells": {"Rh 4d": {"electrons_per_atom": 8.2, "centre_eV": -2.91, "lower_mark_eV": -6.1, "upper_mark_eV": -0.6}, "Au 5d": {"electrons_per_atom": 9.7, "centre_eV": -4.05, "lower_mark_eV": -5.3, "upper_mark_eV": -1.7}, "B 2p": {"electrons_per_atom": 2.2, "centre_eV": -4.81, "lower_mark_eV": -7.0, "upper_mark_eV": -2.1}}, "states_at_the_fermi_level_per_eV_per_atom": 0.45, "mean_states_per_eV_per_atom_in_ranges_from_the_fermi_level": {"−1.5 to 0 eV": 1.0, "−0.3 to 0 eV": 0.66, "0 to 0.3 eV": 0.39, "0 to 1.5 eV": 0.31}, "shares_at_the_fermi_level_percent": {"Rh 4d": 80, "B 2p": 8, "Au 5d": 2, "the rest": 10}, "states_at_the_fermi_level_per_eV_per_atom_of_its_element": {"Rh 4d": 0.62, "Au 5d": 0.15, "B 2p": 0.1}}, "ground_state": {"method": "r²SCAN", "program": "our DFT code", "energy_above_hull_meV_per_atom": 62, "magnetic_order": "none"}, "notes_on_the_results": {"notes": ["Within 1.5 eV of the Fermi level the density of states, per eV and atom and averaged over about 0.1 eV, is highest (1.20) at −1.25 eV. Within 1.5 eV of the Fermi level it is lowest (0.23) at +1.15 eV."]}, "run_times": {"this_property": ["Our DFT code, r²SCAN single point with density of states (14 atoms, 720 k-points, 3,969-point k-mesh for the density of states): 73 s on 16 vCPUs (AMD EPYC)."]}}